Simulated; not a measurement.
{"formula": "Gd6IrI10", "space_group": "P-1", "property": "relaxed structure and formation energy", "method": {"name": "r²SCAN+rVV10", "program": "our DFT code"}, "notes": ["A learned potential took the relaxation's first steps, and DFT finished it. No distortion of lower symmetry was looked for, except any that an order of spins or orbitals brings, so the crystal may be unstable against one.", "The values with spin–orbit coupling rest on a further run, with no atom moved and the spins started along c. All the others leave it out. In our tests on six compounds, our DFT code and VASP differed by 0.01 eV per atom on average in the coupling's effect on the formation energy.", "The hull is built from a list of measured and predicted phases of these elements, in the same method. Most of those were relaxed by a learned potential and then loosely by DFT, which in a few left the potential's cell as it was.", "In our tests the cohesive energies of 22 transition metals missed by 0.4 eV per atom on average, and a compound carries its elements' errors in proportion.", "A label such as Gd1 counts that element's sites, in the structure's order.", "Our list of phases has no other structure of this formula, so none was compared.", "Its gap is called direct or indirect in the zone of the magnetic cell, which is twice as large as the crystal's primitive cell and folds its bands.", "r²SCAN+rVV10 can choose the wrong magnetic order, or give one to a crystal that really has none."], "caution": "Some of these results are doubtful; see the notes after them.", "values": {"formation_energy_eV_per_atom": -1.467, "energy_above_hull_meV_per_atom": 0, "cohesive_energy_eV_per_atom": 4.28, "band_gap_eV": 0.23, "gap_is_direct": false, "least_direct_gap_eV": 0.29, "density_g_per_cm3": 6.25, "volume_Å3_per_atom": 37.57, "magnetic_order": "antiferromagnetic", "kind_of_order_is_decided_in_this_method": false, "net_moment_μB_per_formula_unit": 0.0, "formation_energy_with_spin_orbit_eV_per_atom": -1.452, "band_gap_with_spin_orbit_eV": 0.22, "dimensions_of_bonding": 3, "is_polar": false, "nearest_neighbours_Å": {"Gd–Ir": 2.67, "Gd–I": 3.02}, "neighbours": {"Gd1": "1 Ir at 2.67 Å, 5 I at 3.07 to 3.30 Å and 3 Gd (1 at 3.78 and 2 at 3.83 Å)", "Gd2": "1 Ir at 2.74 Å and 5 I at 3.12 to 3.27 Å", "Gd3": "1 Ir at 2.80 Å, 5 I at 3.02 to 3.28 Å and 4 Gd at 3.78 to 3.98 Å", "Ir": "6 Gd (2 at 2.67, 2 at 2.74 and 2 at 2.80 Å) [octahedron]", "I1, I2 and I3": "3 Gd at 3.12 to 3.30 Å", "I4": "2 Gd at 3.02 and 3.07 Å (77° apart)", "I5": "4 Gd (1 at 3.21 and 3 at 3.22 Å)"}, "lowest_mixture_of_other_formulas": [{"formula": "Gd7IrI12", "space_group": "R-3", "share_of_atoms": 0.952, "formation_energy_eV_per_atom": -1.469, "structure_is_by_analogy": true}, {"formula": "Gd3IrI3", "space_group": "P2_1/m", "share_of_atoms": 0.039, "formation_energy_eV_per_atom": -1.301, "structure_is_by_analogy": true}, {"formula": "GdIr2", "space_group": "Fd-3m", "share_of_atoms": 0.008, "formation_energy_eV_per_atom": -0.819}], "energy_above_that_mixture_meV_per_atom": -9}, "structure": {"cell": {"a": 7.688, "b": 9.595, "c": 9.678, "alpha": 107.81, "beta": 97.25, "gamma": 105.32}, "sites": [["Gd", "2i", 0.0289, 0.7158, 0.9152], ["Gd", "2i", 0.1142, 0.0396, 0.7534], ["Gd", "2i", 0.3627, 0.1331, 0.1727], ["Ir", "1a", 0, 0, 0], ["I", "2i", 0.0885, 0.3732, 0.8157], ["I", "2i", 0.2053, 0.7299, 0.6404], ["I", "2i", 0.2719, 0.0909, 0.4676], ["I", "2i", 0.364, 0.4645, 0.2772], ["I", "2i", 0.4503, 0.812, 0.0935]], "relaxed_in": "r²SCAN+rVV10", "before_relaxation": {"source": "a guess, made by putting other elements into another crystal's structure, and relaxing or resizing it with learned potentials", "space_group": "P-1", "cell": {"a": 7.859, "b": 9.847, "c": 9.897, "alpha": 107.35, "beta": 96.89, "gamma": 104.84}, "sites": [["Gd", "2i", 0.0317, 0.7175, 0.9153], ["Gd", "2i", 0.1143, 0.0423, 0.7638], ["Gd", "2i", 0.3491, 0.1247, 0.1675], ["Ir", "1a", 0, 0, 0], ["I", "2i", 0.0877, 0.3698, 0.8234], ["I", "2i", 0.2189, 0.7446, 0.656], ["I", "2i", 0.2572, 0.0854, 0.4569], ["I", "2i", 0.3482, 0.4484, 0.2742], ["I", "2i", 0.4561, 0.8181, 0.0897]]}}, "notes_on_the_results": {"notes": ["Through its 5 I, Gd1 shares edges with 2 Gd, and corners with 6 Gd (Gd–I–Gd 75 to 172°). Through its 5 I, Gd2 shares edges with 2 Gd, and corners with 7 Gd (Gd–I–Gd 75 to 172°). Through its 5 I, Gd3 shares edges with 3 Gd, and corners with 5 Gd (Gd–I–Gd 76 to 172°). That count leaves out Ir.", "The formation energy is relative to ferromagnetic hcp Gd, fcc Ir and solid I₂.", "The magnetic order is undecided, since the lowest states are too close to rank with confidence.", "Spin–orbit coupling changes the gap by at most a third, and on average narrows the direct gaps by under a third of the least one, so the bands are taken not to be inverted by it. Its band edges weren't searched for again with spin–orbit coupling, so its gap with that may be too wide.", "In r²SCAN+rVV10, a gap as narrow as this crystal's is often half the real one, or less."], "on_the_method": {"known_error": "On compounds with a large volume per atom in our tests, it missed measured formation enthalpies by 0.06 eV per atom and volumes by 1.7% on average. Its competing phases and elements may have used any of our builds. Put on one zero, their energies agreed within 0.13 meV per atom in nine of ten, but about one magnetic run in fifty ended in another state."}}, "run_times": {"relaxation_and_ground_state": ["The learned potential PET-OMat, first guess at the structure, which DFT may not use (17 atoms): 9 s on 4 vCPUs (Intel Xeon).", "Our DFT code, r²SCAN+rVV10 single point, 48 runs (spin-polarised): from 22 s (17 atoms, 36 k-points, light settings) to 2.1 min (17 atoms, 96 k-points) on 16 vCPUs (Intel Xeon), summing to 38 min.", "Our DFT code, r²SCAN+rVV10 relaxation, 8 runs (spin-polarised): from 94 s (17 atoms, 80 k-points, 2 steps) to 5.2 min (17 atoms, 60 k-points, 8 steps) on 16 vCPUs (Intel Xeon), summing to 19 min.", "Our DFT code, r²SCAN+rVV10 single point with band energies, 3 runs (34 atoms, spin-polarised): from 72 s (12 k-points, bands at 12 k-points) to 10 min (40 k-points, bands at 54 k-points) on 16 vCPUs (Intel Xeon), summing to 14 min.", "Our DFT code, r²SCAN+rVV10+SOC single point with band energies (34 atoms, 12 k-points, bands at 12 k-points): 4.6 min on 16 vCPUs (Intel Xeon).", "Together these used 20 vCPU-hours."]}}